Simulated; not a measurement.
{"formula": "SrLa2HfO6", "space_group": "R3", "property": "Seebeck coefficient against doping and temperature", "of": {"carriers": "holes"}, "method": {"name": "Boltzmann equation at a constant relaxation time, on r²SCAN's bands with spin–orbit coupling", "program": "The DFT code and BoltzTraP2 26.3.1", "known_error": "In our only tests with gaps over 1 eV in r²SCAN, on three oxides and TiCoSb, whose gaps reach 2.2 eV, it fell short of all 14 measured coefficients, typically by a third."}, "notes": ["BoltzTraP2 interpolated the bands from 200 k-points that symmetry leaves distinct, and misses further points near the edges by about 2 meV.", "Each mass is that of one parabolic band with as many holes and the same conductivity or Seebeck coefficient.", "The values without an axis are for grains of all orientations side by side.", "While one sign of carrier conducts, the coefficient depends on how the relaxation time changes with energy, and not on its length. The second set of values has scattering in proportion to the density of states, which in doped crystals missed measurements by more, nearly always falling short, and sometimes had the wrong sign.", "Doping only moves the Fermi level in the static crystal's bands, which is crude at 10²¹ per cm³. Phonon drag and polarons are left out, and whether the crystal can be so doped or so heated isn't calculated.", "The remaining notes are on the crystal's structure and ground state.", "The gap in r²SCAN is typically 20 to 30% too narrow, by our tests."], "caution": "Some of these results are doubtful; see the notes after them.", "values": {"net_doping_per_cm3": [1e+18, 1e+19, 1e+20, 1e+21], "seebeck_coefficient_microvolt_per_K": {"300 K": [748, 550, 353, 164], "600 K": [817, 618, 420, 223], "900 K": [854, 655, 457, 259]}, "seebeck_coefficient_with_scattering_by_density_of_states_microvolt_per_K": {"300 K": [674, 476, 282, 110], "600 K": [774, 576, 378, 187], "900 K": [823, 624, 426, 230]}, "seebeck_coefficient_by_axis_microvolt_per_K": {"a": {"300 K": [750, 552, 355, 166], "600 K": [816, 618, 420, 223], "900 K": [851, 652, 454, 256]}, "c": {"300 K": [736, 538, 341, 153], "600 K": [818, 619, 421, 227], "900 K": [870, 672, 474, 279]}}, "conductivity_over_relaxation_time_1e18_per_ohm_m_s": {"300 K": [0.0086, 0.086, 0.85, 7.6], "600 K": [0.0056, 0.056, 0.55, 5.1], "900 K": [0.0041, 0.041, 0.41, 3.8]}, "conductivity_over_relaxation_time_by_axis_1e18_per_ohm_m_s": {"a": {"300 K": [0.011, 0.11, 1.1, 9.7], "600 K": [0.0072, 0.072, 0.71, 6.6], "900 K": [0.0052, 0.052, 0.52, 4.9]}, "c": {"300 K": [0.004, 0.04, 0.39, 3.3], "600 K": [0.0024, 0.024, 0.24, 2.2], "900 K": [0.0018, 0.018, 0.18, 1.7]}}, "fermi_level_below_the_valence_band_top_eV": {"300 K": [-0.16, -0.1, -0.04, 0.03], "600 K": [-0.39, -0.27, -0.15, -0.02], "900 K": [-0.63, -0.46, -0.28, -0.09]}, "conductivity_mass_in_electron_masses": {"300 K": [3.3, 3.3, 3.3, 3.7], "600 K": [5.0, 5.0, 5.1, 5.5], "900 K": [6.9, 6.9, 7.0, 7.3]}, "seebeck_mass_in_electron_masses": {"300 K": [7.2, 7.2, 7.2, 7.0], "600 K": [6.1, 6.1, 6.1, 5.9], "900 K": [5.4, 5.4, 5.4, 5.3]}, "highest_power_factor_over_relaxation_time_1e10_W_per_m_K2_s": {"300 K": 21, "600 K": 26, "900 K": 26}, "doping_at_that_power_factor_per_cm3": {"300 K": 9e+20, "600 K": 1e+21, "900 K": 1e+21}, "seebeck_coefficient_at_that_power_factor_microvolt_per_K": {"300 K": 176, "600 K": 223, "900 K": 259}, "gap_of_these_bands_eV": 4.71}, "structure": {"cell": {"a": 6.019, "c": 15.192}, "sites": [["Sr", "3a", 0, 0, 0], ["La", "3a", 0, 0, 0.228], ["La", "3a", 0, 0, 0.7294], ["Hf", "3a", 0, 0, 0.5098], ["O", "9b", 0.0538, 0.3409, 0.1129], ["O", "9b", 0.0648, 0.6626, 0.2699]], "relaxed_in": "r²SCAN", "starting_structure": "a calculated one from the Alexandria database"}, "ground_state": {"method": "r²SCAN", "program": "dft", "energy_above_hull_meV_per_atom": 75, "magnetic_order": "none"}, "notes_on_the_results": {"notes": ["The bands have a gap of 4.71 eV, against a gap of 4.72 eV without spin–orbit coupling. r²SCAN puts empty f bands too low and filled ones too high, so these results would be unreliable if the narrow f bands of La lay near a band edge, which this calculation doesn't tell.", "Within 0.3 eV of their top, the valence bands have maxima at a point near k = (0.53, −0.44, 0.6) (6 valleys, in one spin–orbit branch), at the zone-boundary point k = (0, 0.5, 1) (3 valleys, in one spin–orbit branch, 0.02 eV lower), at a point near k = (0.11, 0.42, 0.69) (6 valleys, in one spin–orbit branch, 0.15 eV lower), at a point near k = (0.4, −0.04, 0.03) (6 valleys, in one spin–orbit branch, 0.19 eV lower) and further off at other points. Here k is in the reciprocal axes of the conventional cell. Valleys with a barrier of under 15 meV between them count as one. Where the coupling parts the spins, a valley that is named for a point may lie beside it.", "The highest power factor is sought among the dopings of 10¹⁷ to 10²¹ per cm³ that give the coefficient the carriers' own sign, and leave the Fermi level within 0.5 eV of the gap. At 600 and 900 K it is still rising at one of those limits."]}, "run_times": {"this_property": ["r²SCAN+SOC single point with band energies, 3 runs (10 atoms, 4×4×4 k-mesh): from 10 s (bands at 15 k-points) to 75 s (bands at 185 k-points) on 16 vCPUs (Intel Xeon), summing to 2.0 min.", "BoltzTraP2, band interpolation and Boltzmann transport (10 atoms, 36 bands, 200 irreducible k-points): 17 s on 4 vCPUs (Intel Xeon).", "BoltzTraP2, band interpolation and search for valleys (10 atoms, 36 bands, 200 irreducible k-points): 5 s on 4 vCPUs (Intel Xeon).", "Together these used 33 vCPU-minutes."]}}